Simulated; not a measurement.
{"formula": "Ca3Zn6Sn5", "space_group": "Pmmn", "property": "Bader charges", "method": {"name": "r²SCAN, with Bader's analysis of the density", "program": "our DFT code", "known_error": "In our tests on over 100 crystals, our DFT code's and VASP's mean charges of an element differed by 0.01 e in the median, and by about 0.3 e at most, in perchlorates, where our DFT code's match a calculation with all the electrons."}, "notes": ["Sites are numbered by element in the order of the structure's list, and are given only where an element's atoms differ by 0.05 e or more.", "A Bader charge is not an oxidation state: in a salt it's usually smaller, and in an alloy it also counts how the atoms share the space.", "Our own script averages the atoms' charges, and gives any maximum of the density on a bond between two like atoms of a non-metal or metalloid to those atoms.", "Electrons between the atoms, as in an electride, count as an atom's unless the density has a maximum there.", "The values leave out spin–orbit coupling.", "The remaining notes are on the crystal's structure and ground state.", "r²SCAN puts grey tin, the reference for Sn, about 0.1 eV per atom too far below white tin, the metal (against the real difference in Mehl et al., arXiv:2010.07168). So a metal's formation energy can be about 0.1 eV too high for each Sn atom, as our fit to measured intermetallics also finds, with a wide scatter. That changes its energy above the hull only where elemental Sn is a competing phase."], "caution": "The crystal's structure or ground state is in some doubt; see the notes after the results.", "values": {"mean_charges_e": {"Ca": 1.38, "Zn": -0.15, "Sn": -0.65}, "charges_of_unlike_sites_e": {"Zn1": -0.19, "Zn2": -0.02, "Zn3": -0.04, "Zn4": -0.3, "Sn1": -0.77, "Sn2": -0.43, "Sn3": -0.81}, "mean_basin_volumes_Å3": {"Ca": 15.1, "Zn": 19.1, "Sn": 31.1}}, "structure": {"origin_choice": 2, "cell": {"a": 4.341, "b": 12.97, "c": 11.199}, "sites": [["Ca", "2a", 0.25, 0.25, 0.2473], ["Ca", "4e", 0.25, 0.5761, 0.2498], ["Zn", "2b", 0.25, 0.75, 0.0015], ["Zn", "2b", 0.25, 0.75, 0.4832], ["Zn", "4e", 0.25, 0.0975, 0.5092], ["Zn", "4e", 0.25, 0.5863, 0.8707], ["Sn", "2a", 0.25, 0.25, 0.6768], ["Sn", "4e", 0.25, 0.1095, 0.9781], ["Sn", "4e", 0.25, 0.5849, 0.6348]], "relaxed_in": "r²SCAN", "starting_structure": "a calculated one from the Alexandria database"}, "ground_state": {"method": "r²SCAN", "program": "our DFT code", "energy_above_hull_meV_per_atom": 66, "magnetic_order": "none"}, "notes_on_the_results": {"notes": ["The remaining notes are on the crystal's structure and ground state.", "The crystal's relaxation moved far from the starting structure."]}, "run_times": {"this_property": ["Our DFT code, r²SCAN single point with Bader charges (28 atoms, 162 k-points): 73 s on 16 vCPUs (Intel Xeon)."]}}